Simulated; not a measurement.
{"step": "NiCl2* + Al* → AlCl* + NiCl*", "covered_by": "Al*, 12 in the cell, or 12.8 a nm²", "face": "NiAl(110)", "about": "Part of a network of reactions for the thermal atomic layer deposition of NiAl on itself. The slab was cut from the crystal at rev-vdW-DF2's lattice (a = 2.881 Å), and is 6.2 Å thick, with its lowest 50% of atoms held and Al and Ni outermost. In rev-vdW-DF2 it had the lowest surface energy of 8 endings of 5 low-index faces that aren't polar, each in its smallest cell, at chemical potentials midway between those of the film's equilibria with its two neighbouring solids. In rev-vdW-DF2's tests of this slab with Cl, CO and an adatom, a finer k-mesh than the energies' moved an energy of adsorption by up to 0.02 eV (1.2%), a wider cell (where the site was the same) by 0.01 eV (1.1%), and more held layers by 0.04 eV (2.9%), where the percentages are of those energies' mean size.", "method": "Plane-wave PAW DFT in our DFT code. rev-vdW-DF2 made the structures and vibrations, from starts that learned potentials proposed, and r²SCAN+rVV10, optB88-vdW and RPBE are single points on those structures. optB88-vdW is close kin to rev-vdW-DF2, so their agreement shows little. RPBE has no dispersion, so it binds large fragments too weakly, to the slab and to each other. A star marks what is adsorbed. Energies are electronic, with no zero-point energy unless they say so. PET-MAD ran with D3 dispersion. The slab is Al32Ni32, with its lowest 32 atoms held, in a cell of 0.94 nm² by 25 Å, with a dipole correction. Its k-mesh is 2×2 shifted for structures and 3×3 for energies, which are extrapolated from a Gaussian smearing of 0.2 eV. Each energy had a search for lower electronic states. rev-vdW-DF2's also tested for a magnet, and the other methods have spin only where it found one. In a bond or a structure the slab's atoms are marked (s) and the layer's (l), and z is from the slab's highest atom under the layer alone. Atoms count as bonded within 1.22 times the sum of their covalent radii plus 0.1 Å, and hollows of different stacking aren't told apart. Wavenumbers are with the slab held still, so by the reduced mass the stretch of a bond to one of its atoms is too low, by up to about half where that atom is much the lighter. The layer is held still too, so the stretch of a heavy atom's bond to one of its light atoms can be several times too low. The layer serves as the surface. Its atoms stay near their places in the lowest arrangement found in which all touch the slab, and none of the slab's moves by over about 1.8 Å. Each energy is taken against that layer alone. Whatever the equation names is added to the whole layer. Whether such a layer would form, or last at a process's temperature, isn't tested here. Each reactant and product is at its lowest found, in a cell of its own with the whole layer.", "the_layer_alone_in_rev-vdW-DF2": {"copies_by_their_bonds": {"Al to 2 Al and 2 Ni": 8, "Al to 2 Al": 4}, "contacts_of_bonding_length_between_copies": {"Al–Al": 24}}, "search": "The learned potential PET-MAD began 18 scans and 40 guesses with the bonds half made, and refined the lowest. DFT tried 1 of its lowest paths, and a lower one may exist. Moves between sites are taken to be faster than the step.", "known_errors": ["Against 15 barriers of small molecules on Ru, Rh, Ir and NiAl, derived from measurements (three are those of functionals that match molecular beams, one of them RPBE), the mean absolute error was 0.41 eV (46% of the mean size) in rev-vdW-DF2, 0.50 (55%) in r²SCAN+rVV10, 0.35 (39%) in optB88-vdW and 0.16 (18%) in RPBE. On average rev-vdW-DF2 put the 7 from the gas 0.56 eV (77%) too low, the 5 splittings on the surface 0.29 eV (31%) too low and the 3 recombinations 0.28 eV (22%) too high. In rev-vdW-DF2, 29 differences between them of over 0.2 eV (0.87 on average) were 58% off, and 86% had the right sign. So rev-vdW-DF2 missed our pass mark (0.2 eV and 25%, with differences under 50% off and 85% right in sign). RPBE met it. Trends between faces are barely tested. No measured case had a halogen, a precursor or a large ligand, or was on Mo or a silicide.", "In all 26 whole reactions that were checked against tabulated enthalpies (of metal halides, carbonyls and RuO₄), all four methods put the way from the gaseous precursor to the film too far uphill, by a mean 1.6 to 1.9 eV a molecule (47% to 57% of the mean size). Their spread doesn't show this error, and how it's shared among the steps is unknown.", "That check is of clean faces. Among spectators only two values were checked, water's binding among O on Ru and CO's barrier to burning among O on Rh (with 0.44 of a layer, against the measured 0.5), and the mean absolute error was 0.18 eV (20% of the mean size) in rev-vdW-DF2, 0.33 (37%) in r²SCAN+rVV10, 0.18 (21%) in optB88-vdW and 0.27 (30%) in RPBE. These are too few for a pass.", "A lower arrangement may exist. A fragment that is no step's reactant has seldom had such a start.", "Of 161 random states and tops on covered faces, a search twice as long from another seed found one lower by over 0.1 eV for 29 (18%), by 1.12 eV at most, and only a higher one for 25. It found one for 1 of the 2 that had none.", "In 14 random cases with no spin in the narrower cells, VASP's r²SCAN+rVV10 gave the saddles' heights over their two ends within 0.008 eV of this program's on average (1.0% of their mean size), and 0.04 eV at worst."], "outcome": "The top is a saddle that was converged on DFT's forces, with a negative curvature along its mode. DFT relaxations from its two sides gave the structures before and after it. Those could stop at 0.05 eV/Å, so either may be a shelf and no true minimum. It's the highest point of a path of several stages, not all of which DFT followed.", "top_above_the_reactants_eV": {"covered": {"rev-vdW-DF2": -0.12, "r²SCAN+rVV10": -0.08, "optB88-vdW": -0.11, "RPBE": -0.06, "range": "0.06 eV, of values near zero (0.04 eV without RPBE)"}, "clean": {"r²SCAN+rVV10": 0.04, "optB88-vdW": 0.1, "RPBE": 0.12}}, "rates": {"about": "By transition-state theory, at kT/h over the highest in free energy of the top and the two sides, with no tunnelling, diffusion or count of equivalent paths. Where two fragments meet, a constant is per site, and is to be multiplied by both coverages. The adsorbate's atoms vibrate harmonically on a rigid slab, with imaginary modes and those under 50 cm⁻¹ raised to that, which understates the entropy of what is loosely bound. They leave out the layer's own vibrations and the entropy of its arrangements. The products apart have no energy here, so no rise to them is counted.", "°C": [200, 300, 400], "forward": {"rev-vdW-DF2_zero_point_change_to_the_top_eV": -0.01, "rev-vdW-DF2_prefactor_over_the_top_at_300_°C_per_s": "2.8e+12", "log10_rate_constant_per_s": {"rev-vdW-DF2": [13.0, 13.1, 13.1], "r²SCAN+rVV10": [13.0, 13.1, 13.1], "optB88-vdW": [13.0, 13.1, 13.1], "RPBE": [13.0, 13.1, 13.0], "range": [0.0, 0.0, 0.1], "range_without_RPBE": [0.0, 0.0, 0.0]}}}, "in_rev-vdW-DF2": {"apart": {"NiCl2*": "Ni to 4 Al; Cl to 1 Al (×2)", "Al*": "Al to 8 Al", "NiCl*": "Ni to 4 Al; Cl to 1 Al"}, "along_the_path": {"before": {"eV_against_the_top_on_the_structures_mesh": -0.17, "parting_Ni1–Cl2_Å": 2.32, "forming_Cl2–Al4_Å": 3.96, "bonded": "Ni to 4 Al; Cl to 1 Al (×2); Al to 8 Al"}, "top": {"eV_against_the_top_on_the_structures_mesh": 0.0, "parting_Ni1–Cl2_Å": 2.34, "forming_Cl2–Al4_Å": 2.79, "bonded": "Ni to 4 Al; Cl to 1 Al (×2); Al to 6 Al"}, "after": {"eV_against_the_top_on_the_structures_mesh": -0.22, "parting_Ni1–Cl2_Å": 2.42, "forming_Cl2–Al4_Å": 2.27, "bonded": "Ni to 4 Al; Cl to 1 Al; Al to 6 Al"}}, "at_the_top": {"bonds_to_the_slab_Å": {"Ni1–Al(l)": [2.33, 2.36, 2.36, 2.4], "Cl2–Al(l)": [2.47], "Cl3–Al(l)": [2.24], "Al4–Al(l)": [2.67, 2.67, 2.77, 2.85, 2.85, 2.9]}, "own_bonds_Å": {"Ni1–Cl2": 2.34, "Ni1–Cl3": 2.33, "Cl2–Al4": 2.79}, "bader_charge_e": -2.82, "bader_charges_e": {"Ni1": -1.51, "Cl2": -0.72, "Cl3": -0.72, "Al4": 0.14}, "work_function_eV": {"the_layer_alone": 4.4, "with_it": 4.85}, "wavenumbers_cm-1": "65i 54 102 111 128 141 175 188 210 245 258 295", "structure_Å": "Ni1 0.00 0.00 3.90; Cl2 2.01 -0.21 5.09; Cl3 -1.47 0.90 5.48; Al4 3.25 1.05 2.93; Al(l) 1.66 -1.31 2.91; Al(l) -1.91 1.26 3.31; Al(l) -1.01 -1.14 2.05; Al(l) 0.59 1.16 1.93; Al(l) 4.87 3.39 2.38; Al(l) 5.85 0.86 2.00; Al(l) 4.15 -1.25 1.92; Al(l) 2.14 3.31 2.05"}}, "notes": ["The equation's Al* is a further atom on the whole layer, which is often bound more weakly than the layer's own, and its coverage isn't the layer's. Handing the same piece to the layer's own atoms is another step, the plain splitting.", "Where a top lies below the reactants or the products, the barrier is only the rise to the higher of those."], "doubts": ["Some of these results are doubtful; see the notes after them."], "notes_on_the_results": {"doubts": ["On PET-MAD 86 of 112 starts of NiCl2* broke up, so it may split as it lands. Its state is only the lowest that stayed whole.", "The top moves an atom of the slab or the layer by 0.78 Å, so it doesn't simply lie on the face as that was cut.", "Past the top the new bond has formed, but the products are still joined. DFT didn't follow the rest of the way, so the barrier may be too low."]}, "run_times": ["a search for a fragment's layers with the learned potential PET-MAD (84 atoms): 852 s on 16 vCPUs (AMD EPYC).", "anneals by molecular dynamics, and relaxations with a learned potential, and not DFT (76 atoms): 113 s on one shared H100.", "relaxations with a learned potential, and not DFT (76 atoms): 1 s on one shared H100.", "rev-vdW-DF2 relaxation of a slab in our DFT code, 5 runs (76 atoms): 21 to 75 s each on 16 vCPUs (AMD EPYC, Intel Xeon).", "rev-vdW-DF2 single point on a slab in our DFT code, with a search for lower electronic states, 4 runs (76 to 80 atoms): 26 to 262 s each on 16 vCPUs (AMD EPYC, Intel Xeon).", "a search for a fragment's poses with the learned potential PET-MAD (79 atoms): 637 s on 16 vCPUs (Intel Xeon).", "a search for a step's saddles with the learned potential PET-MAD (80 atoms): 1,047 s on 16 vCPUs (Intel Xeon).", "rev-vdW-DF2 search for a saddle and its ends in our DFT code, with the learned potential PET-MAD choosing the steps (80 atoms): 629 s on 16 vCPUs (Intel Xeon).", "r²SCAN+rVV10 single point on a slab in our DFT code, with a search for lower electronic states, 2 runs (76 to 80 atoms): 98 to 135 s each on 16 vCPUs (AMD EPYC, Intel Xeon).", "optB88-vdW single point on a slab in our DFT code, with a search for lower electronic states, 2 runs (76 to 80 atoms): 36 to 43 s each on 16 vCPUs (AMD EPYC, Intel Xeon).", "RPBE single point on a slab in our DFT code, with a search for lower electronic states, 2 runs (76 to 80 atoms): 23 to 78 s each on 16 vCPUs (AMD EPYC, Intel Xeon).", "rev-vdW-DF2 force constants of an adsorbate by finite differences in our DFT code (80 atoms): 362 s on 16 vCPUs (Intel Xeon)."]}